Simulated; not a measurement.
{"formula": "Rb3Mg2MnCl9", "space_group": "P-3m1", "property": "refractive index and optical absorption", "method": {"name": "r²SCAN+U+rVV10 by independent particles, moved to HSE06's gap, without excitons, local fields, phonons or spin–orbit coupling", "program": "dft", "known_error": "We have no test on magnets, and in our tests on 54 other crystals with direct gaps over 1.2 eV, it missed the refractive index measured below the gap by 3% on average."}, "notes": ["In a magnet one shift for all transitions is crude, and those within an ion's own shell, which colour many such crystals, are missing.", "The onsets share the error of HSE06's gap. We have no test on such salts of divalent manganese, and in our tests on ten ionic halides without moments, to which it gave 4 to 6 eV, HSE06 was 1.1 to 2.6 eV narrower than the measured band gap.", "The remaining notes are on the crystal's structure and ground state.", "In our tests on five chlorides and bromides, the gap in r²SCAN with a U was up to 1.5 eV too narrow.", "r²SCAN+U+rVV10 can choose the wrong magnetic order, or give one to a crystal that really has none."], "values": {"refractive_index_at_long_wavelengths": 1.71, "electronic_permittivity": 2.92, "refractive_index_at_589_nm": 1.73, "birefringence_at_long_wavelengths": 0.0, "birefringence_at_589_nm": 0.0, "abbe_number": 46, "onset_of_direct_absorption_at_1_per_μm_eV": 5.84, "onset_above_band_gap_eV": 0.52, "onset_of_direct_absorption_at_10_per_μm_eV": 6.31, "direct_absorption_at_589_nm_per_μm": 0, "efficiency_of_an_ideal_solar_cell_0.5_μm_thick_by_direct_absorption_percent": 0.0}, "structure": {"cell": {"a": 7.059, "c": 8.645}, "sites": [["Rb", "1a", 0, 0, 0], ["Rb", "2d", "1/3", "2/3", 0.3341], ["Mg", "2d", "1/3", "2/3", 0.8354], ["Mn", "1b", 0, 0, 0.5], ["Cl", "3e", 0.5, 0, 0], ["Cl", "6i", 0.1678, 0.8322, 0.6684]], "relaxed_in": "r²SCAN+U+rVV10 (U = 1.7 eV on Mn)", "starting_structure": "a calculated one from the Alexandria database"}, "ground_state": {"method": "r²SCAN+U+rVV10", "program": "dft", "energy_above_hull_meV_per_atom": 2, "magnetic_order": "antiferromagnetic"}, "notes_on_the_results": {"notes": ["Every transition is moved up by 0.62 eV, which makes the least direct gap 5.37 eV, as in HSE06. The band gap in HSE06 is 5.32 eV, and without phonons nothing is absorbed between the two.", "The transition across r²SCAN+U+rVV10's least direct gap is forbidden or nearly so: its Kane energy 2|p|²/m is under 0.01 eV. The first transition at that point whose mean Kane energy is 1 eV or more lies 0.81 eV higher.", "Direct absorption that is under 1 per μm, but can still matter in a thick piece, begins at the least direct gap of 5.37 eV.", "Some polarisation reaches 1 per μm at 5.72 eV, and at 6.02 eV all of them do, a spread of 0.29 eV. By axis, it is first reached at 5.85 eV across c and 5.73 eV along c. In between, the strongest absorption falls back to 1.2 per μm, at 5.86 eV.", "Up to 12 eV, the mean ε₂, smoothed by 0.1 eV, has peaks of 1.3 at 6.5 eV and 4.9 at 10.0 eV.", "The remaining notes are on the crystal's structure and ground state.", "The spins lie 7.1 Å or more apart and hardly couple, so they would be paramagnetic at all but the lowest temperatures."]}, "run_times": {"this_property": ["HSE06 single point with band energies (30 atoms, 12 k-points, bands at 7 k-points, spin-polarised): 3.2 min on 32 vCPUs (Intel Xeon).", "r²SCAN+U+rVV10 single point with independent-particle optics (30 atoms, 72 k-points, 271 bands, k·p interpolation between the k-points, spin-polarised): 99 s on 16 vCPUs (AMD EPYC).", "r²SCAN+U+rVV10 single point with independent-particle optics (30 atoms, 72 k-points, 1 k-point for the optics, 87 empty bands, spin-polarised): 3.0 min on 16 vCPUs (Intel Xeon).", "Together these used 3.0 vCPU-hours."]}}